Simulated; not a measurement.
{"formula": "Cs2RbHoCl6", "space_group": "P2_1/c", "property": "band gap", "method": {"name": "HSE06, without phonons or spin–orbit coupling", "program": "our DFT code"}, "notes": ["Real 4f levels can lie within the gap, and absorb light below it.", "Coordinates of k are in the reciprocal axes of the conventional cell.", "The remaining notes are on the crystal's structure and ground state.", "Ho is calculated as trivalent, with its 4f electrons held in the core, so their moment and levels are left out. Its PAW file is pslibrary's, regenerated with an added f projector that was set by agreement with VASP."], "structure": {"cell": {"a": 7.666, "b": 8.142, "c": 13.561, "beta": 124.06}, "sites": [["Cs", "4e", 0.2306, 0.0633, 0.7512], ["Rb", "2a", 0, 0, 0], ["Ho", "2d", 0.5, 0, 0.5], ["Cl", "4e", 0.1814, 0.173, 0.4643], ["Cl", "4e", 0.2886, 0.7269, 0.4598], ["Cl", "4e", 0.3482, 0.0188, 0.2733]], "relaxed_in": "r²SCAN+rVV10", "starting_structure": "a calculated one from the Alexandria database"}, "values": {"band_gap_eV": 6.79, "gap_type": "indirect", "valence_top_at": "zone-boundary point k = (0, 0.5, 0.5)", "conduction_bottom_at": "Γ", "least_direct_gap_eV": 6.85, "least_direct_gap_at": "Γ"}, "ground_state": {"method": "r²SCAN+rVV10", "program": "our DFT code", "energy_above_hull_meV_per_atom": 15, "band_gap_eV": 6.0, "magnetic_order_without_4f_moments": "none"}, "notes_on_the_results": {"on_the_method": {"known_error": "In our tests on 19 halides to which it gave over 6 eV, HSE06 was 2 eV narrower than the measured gap on average."}}, "run_times": {"this_property": ["Our DFT code, HSE06 single point with band energies (20 atoms, 8 k-points, bands at 4 k-points): 2.9 min on 16 vCPUs (Intel Xeon)."]}}